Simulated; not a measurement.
{"formula": "AuInGeSe3", "space_group": "Cmcm", "property": "phonon spectrum", "method": {"name": "harmonic phonons by finite displacements in r²SCAN", "program": "Our DFT code for the forces and phonopy 4.13 for the interpolation, with our own scripts for the force constants and sums", "known_error": "In our tests of r²SCAN, 11 of 136 crystals with a measured structure had an imaginary mode, and in 7 crystals whose lowest mode was at 20i to 73i cm⁻¹, VASP's lay within 9 cm⁻¹ of it."}, "notes": ["The force constants are from frozen waves at 6 distinct wavevectors, on a superlattice that is at least 7 Å across.", "The LO–TO splitting is from Born charges and ε∞ found by perturbation theory in our DFT code with r²SCAN.", "The optical frequencies at Γ are without the shift of the longitudinal modes.", "The zone's boundary is listed only where a wave doubles the cell.", "The dispersion's lines are in the reciprocal axes of the conventional cell, and run from Γ up to the wave that doubles the primitive cell. A point with * is interpolated, which is least sure for the lowest branches, and can make a real mode imaginary. At ζ = 0 the longitudinal modes have their shift for that direction. On a superlattice under 10 Å across, a low mode with * can be off by half or more, as one was in our test of HfVGe. A mode with * that lies below the lowest calculated one may be the interpolation's own error.", "A negative frequency is an imaginary one.", "Wavevectors q are in the reciprocal axes of the conventional cell. After ≡ comes the shortest equivalent one.", "The values leave out spin–orbit coupling."], "caution": "Some of these results are doubtful; see the notes after them.", "structure": {"cell": {"a": 3.937, "b": 13.901, "c": 10.596}, "sites": [["Au", "4c", 0, 0.3313, 0.25], ["In", "4a", 0, 0, 0], ["Ge", "4c", 0, 0.6867, 0.25], ["Se", "4c", 0, 0.0598, 0.25], ["Se", "8f", 0, 0.3641, 0.0218]], "relaxed_in": "r²SCAN", "starting_structure": "a calculated one from the Open Quantum Materials Database"}, "values": {"has_imaginary_modes": true, "most_imaginary_frequency_cm-1": -52, "most_imaginary_at": "q = (1, 0, 0) ≡ (0, 1, 0)", "highest_frequency_cm-1": 230, "optical_frequencies_at_gamma_cm-1": [-50, 11, 32, 42, 45, 54, 57, 59, 60, 60, 69, 78, 87, 91, 106, 109, 119, 125, 133, 148, 151, 152, 157, 167, 171, 174, 174, 186, 197, 207, 208, 221, 224], "highest_longitudinal_frequency_at_gamma_cm-1": 230, "frequencies_at_zone_boundary_cm-1": {"q = (1, 0, 0) ≡ (0, 1, 0)": [-52, -38, 31, 31, 38, 39, 44, 47, 50, 53, 57, 58, 59, 65, 85, 85, 86, 91, 102, 123, 123, 134, 142, 148, 157, 162, 164, 172, 183, 191, 197, 203, 205, 210, 219, 225], "q = (1/2, 1/2, 0)": [-49, -35, 40, 45, 54, 56, 57, 58, 60, 60, 61, 69, 84, 89, 96, 101, 104, 116, 124, 129, 137, 138, 141, 152, 164, 164, 164, 174, 180, 182, 182, 187, 198, 207, 216, 218], "q = (1, 0, 1/2) ≡ (0, 1, 1/2)": [-34, -34, 38, 38, 41, 41, 42, 42, 54, 54, 63, 63, 66, 66, 89, 89, 98, 98, 109, 109, 123, 123, 147, 147, 160, 160, 160, 160, 184, 184, 200, 200, 211, 211, 225, 225], "q = (1/2, 1/2, 1/2)": [-25, -25, 41, 41, 58, 58, 59, 59, 62, 62, 68, 68, 86, 86, 107, 107, 110, 110, 123, 123, 135, 135, 152, 152, 161, 161, 169, 169, 178, 178, 185, 185, 200, 200, 221, 221], "q = (0, 0, 1/2)": [19, 19, 25, 25, 25, 25, 44, 44, 59, 59, 60, 60, 70, 70, 92, 92, 109, 109, 109, 109, 121, 121, 151, 151, 155, 155, 170, 170, 181, 181, 192, 192, 209, 209, 229, 229]}, "dispersion_cm-1": {"(ζ, 0, 0)": {"ζ = 0": [-50, 0, 0, 0, 11, 32, 42, 47, 54, 57, 59, 60, 62, 69, 78, 87, 91, 106, 109, 125, 133, 140, 149, 151, 152, 167, 171, 174, 174, 186, 193, 197, 207, 208, 221, 224], "ζ = 1/2*": [-49, -36, 41, 45, 54, 56, 57, 59, 60, 60, 61, 70, 81, 90, 96, 101, 104, 117, 124, 129, 137, 139, 140, 152, 163, 164, 165, 174, 180, 182, 182, 187, 198, 207, 216, 218], "ζ = 5/6*": [-54, -41, 28, 38, 40, 43, 48, 49, 53, 58, 66, 67, 69, 77, 78, 85, 91, 114, 118, 131, 132, 137, 140, 149, 163, 170, 170, 172, 177, 181, 189, 190, 203, 203, 218, 224], "ζ = 1": [-52, -38, 31, 31, 38, 39, 44, 47, 50, 53, 57, 58, 59, 65, 85, 85, 86, 91, 102, 123, 123, 134, 142, 148, 157, 162, 164, 172, 183, 191, 197, 203, 205, 210, 219, 225]}, "(0, ζ, 0)": {"ζ = 0": [-50, 0, 0, 0, 11, 32, 42, 45, 54, 57, 59, 60, 60, 70, 78, 87, 91, 106, 109, 119, 125, 134, 149, 151, 152, 157, 167, 171, 174, 186, 196, 197, 207, 216, 221, 224], "ζ = 1/2*": [-51, -29, 19, 22, 31, 35, 41, 46, 49, 55, 57, 60, 62, 68, 81, 85, 89, 98, 106, 121, 123, 134, 145, 150, 155, 160, 165, 171, 179, 188, 196, 199, 206, 214, 220, 225], "ζ = 1": [-52, -38, 31, 31, 38, 39, 44, 47, 50, 53, 57, 58, 59, 65, 85, 85, 86, 91, 102, 123, 123, 134, 142, 148, 157, 162, 164, 172, 183, 191, 197, 203, 205, 210, 219, 225]}, "(0, 0, ζ)": {"ζ = 0": [0, 0, 0, 11, 18, 32, 42, 45, 54, 58, 59, 60, 60, 69, 87, 91, 101, 106, 109, 119, 125, 133, 149, 151, 152, 157, 167, 174, 174, 186, 195, 197, 207, 208, 224, 230], "ζ = 1/8*": [-5, 7, 15, 16, 20, 31, 43, 45, 48, 59, 60, 61, 63, 70, 87, 92, 101, 106, 109, 119, 124, 130, 149, 151, 152, 157, 168, 174, 174, 186, 194, 196, 208, 208, 225, 230], "ζ = 1/4*": [5, 14, 19, 20, 30, 32, 43, 43, 45, 59, 60, 63, 67, 71, 87, 95, 100, 107, 109, 119, 123, 124, 150, 151, 153, 157, 169, 172, 175, 186, 192, 195, 208, 209, 226, 230], "ζ = 1/2": [19, 19, 25, 25, 25, 25, 44, 44, 59, 59, 60, 60, 70, 70, 92, 92, 109, 109, 109, 109, 121, 121, 151, 151, 155, 155, 170, 170, 181, 181, 192, 192, 209, 209, 229, 229]}}, "density_of_states": {"bin_width_cm-1": 20, "percent_of_modes": [1, 4, 17, 9, 8, 6, 10, 7, 14, 8, 6, 4], "percent_imaginary": 5.5}, "mean_frequency_cm-1": null, "zero_point_energy_meV_per_atom": null, "vibrational_entropy_J_per_K_mol_atoms": null, "isochoric_heat_capacity_J_per_K_mol_atoms": null}, "ground_state": {"method": "r²SCAN", "program": "our DFT code", "energy_above_hull_meV_per_atom": 101, "magnetic_order": "none"}, "notes_on_the_results": {"notes": ["There are imaginary modes at 5 of the 6 wavevectors that were calculated. The lowest calculated mode is 52i cm⁻¹ at the zone-boundary point q = (1, 0, 0) ≡ (0, 1, 0). It has 64% of its kinetic energy on Ge, 22% on In and 11% on Se. Ge moves furthest. So the crystal would distort at 0 K, unless zero-point motion prevents it. Heat can make such a structure stable, which harmonic phonons can't show.", "The sums over the modes don't count as values, since they need every mode to be real. With every imaginary mode, which is 5.5% of all, taken as a real one of the same size, the sums over the zone give a mean frequency of 117 cm⁻¹, a zero-point energy of 21.7 meV per atom, and at 298 K an entropy of 43.9 and a heat capacity of 24.1 J/(K·mol of atoms).", "The remaining notes are on the crystal's structure and ground state.", "At its size, the gap in r²SCAN is typically 20 to 40% too narrow, by our tests, and can be under half the real one."]}, "run_times": {"this_property": ["Our DFT code, r²SCAN single point (12 atoms, 192 k-points): 38 s on 4 vCPUs (AMD EPYC).", "Our DFT code, r²SCAN single point, 54 runs: from 17 s (12 atoms, 192 k-points) to 2.5 min (24 atoms, 96 k-points) on 16 vCPUs, summing to 51 min.", "Our DFT code, r²SCAN DFPT permittivity and Born charges with their ground state (12 atoms, 144 k-points, further k-points of its own for the field's response): 3.0 min on 16 vCPUs (Intel Xeon).", "phonopy, phonon spectrum and thermal properties from given force constants (12 atoms): 3 s on 4 vCPUs (AMD EPYC).", "phonopy, phonon density of states from given force constants (12 atoms): 3 s on 4 vCPUs (AMD EPYC).", "phonopy, phonon dispersion from given force constants (12 atoms): 2 s on 4 vCPUs (AMD EPYC).", "Together these used 14 vCPU-hours."]}}